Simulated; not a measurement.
{"formula": "LuC2", "space_group": "I4/mmm", "property": "relaxed structure and ground state", "method": {"name": "BLYP", "program": "dft", "in_general": "The crystal is relaxed with density functional theory in a plane-wave PAW code, using BLYP, a GGA functional, with spin. DFT starts from a learned potential's guess (PET-MAD or PET-OMat) where that lies near the starting structure, and from the starting structure too where the guess goes far. A few collinear magnetic orders are tried wherever a moment survives, and the relaxation keeps the starting symmetry unless such an order lowers it. All this is at 0 K, for perfectly ordered crystals, without zero-point energy, spin–orbit coupling, a Hubbard U or long-range dispersion forces."}, "structure": {"cell": {"a": 3.645, "c": 6.082}, "sites": [["Lu", "2a", 0, 0, 0], ["C", "4e", 0, 0, 0.3932]], "relaxed_in": "BLYP", "starting_structure": "a calculated one from the Materials Project", "before_relaxation": {"space_group": "I4/mmm", "cell": {"a": 3.566, "c": 6.058}, "sites": [["Lu", "2a", 0, 0, 0], ["C", "4e", 0, 0, 0.3921]]}}, "values": {"volume_Å3_per_atom": 13.47, "density_g_per_cm3": 8.18, "formation_energy_eV_per_atom": -0.226, "band_gap_eV": 0.0, "magnetic_order": "none"}, "notes_on_the_results": {"notes": ["Relaxed LuC₂: space group I4/mmm, 3 atoms in the primitive cell, 13.47 Å³ per atom, 8.18 g/cm³", "Neighbours: Lu has 10 C (2 at 2.39 and 8 at 2.66 Å). C has 1 C at 1.30 Å and 5 Lu (1 at 2.39 and 4 at 2.66 Å). The shortest Lu–Lu distance is 3.64 Å.", "Formation energy: −0.226 eV per atom, from hcp Lu (space group P6_3/mmc) and graphite (space group P6_3/mmc).", "Magnetism: no moments. No lower state came from starting with parallel spins.", "Band gap (BLYP): none, so it is a metal. The density of states at the Fermi level, averaged over about 0.1 eV, is 0.25 per eV per atom."]}, "run_times": {"this_calculation": ["BLYP single point, 4 runs (3 atoms): from 3 s (245 k-points, spin-polarised) to 6 s (800 k-points, spin-polarised, light settings) on 4 vCPUs (AMD EPYC), summing to 18 s.", "BLYP relaxation, 2 runs (3 atoms, 6 steps): 7 s (972 k-points) and 17 s (5,488 k-points) on 4 vCPUs (AMD EPYC).", "BLYP single point with band energies (3 atoms, 1,152 k-points, bands at 463 k-points): 8 s on 4 vCPUs (AMD EPYC).", "Together these used 3.3 vCPU-minutes."]}}